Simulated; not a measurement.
{"formula": "FePt3Cu2", "space_group": "Cmmm", "property": "band gap", "method": {"name": "HSE06, without phonons or spin–orbit coupling", "program": "dft", "known_error": "In our tests HSE06 closed several narrow gaps, of up to 0.3 eV, and an optical one of 0.75 eV. A zero can also be false where the real crystal has a lower symmetry."}, "notes": ["The remaining notes are on the crystal's structure and ground state.", "r²SCAN puts the magnetic metals Cr, Fe and Co too low in energy beside many of their compounds, so one that has been made can seem unstable, most of all where that element is among its competing phases.", "r²SCAN can give a metal moments that are too large, or that the real one lacks, and can choose the wrong order."], "structure": {"cell": {"a": 3.925, "b": 11.812, "c": 7.058}, "sites": [["Fe", "4i", 0, 0.1619, 0], ["Pt", "4k", 0, 0, 0.2523], ["Pt", "8n", 0, 0.3327, 0.2451], ["Cu", "2b", 0.5, 0, 0], ["Cu", "2c", 0.5, 0, 0.5], ["Cu", "4j", 0, 0.1685, 0.5]], "relaxed_in": "r²SCAN", "starting_structure": "a calculated one from the Alexandria database"}, "values": {"band_gap_eV": 0.0}, "ground_state": {"method": "r²SCAN", "program": "dft", "energy_above_hull_meV_per_atom": 14, "band_gap_eV": 0.0, "band_gap_with_spin_orbit_eV": 0.0, "magnetic_order": "antiferromagnetic"}, "run_times": {"this_property": ["HSE06 single point with band energies (24 atoms, 48 k-points, bands at 7 k-points, spin-polarised): 67 s on 32 vCPUs (AMD EPYC).", "HSE06 single point (24 atoms, 48 k-points, spin-polarised): 85 s on 16 vCPUs (AMD EPYC).", "Together these used 58 vCPU-minutes."]}}